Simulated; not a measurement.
{"material": "amorphous Hf₀.₈Al₀.₂O₁.₁₆N₀.₅ on InGaAs₂", "family": "amorphous insulators on silicon, germanium and other cubic channels", "design": {"channel": "InGaAs2", "host": "Hf", "guest": "Al", "share": 0.2, "nitrogen": 0.3}, "what": "one periodic stack of amorphous Hf₀.₈Al₀.₂O₁.₁₆N₀.₅ and InGaAs₂(001), with two interfaces", "formula": "Al11Ga24Hf45In24As40N31O72", "method": "A stack is periodic, with two abrupt interfaces on InGaAs₂(001), and has no native oxide, interlayer, hydrogen or fixed charge. Both of the channel's faces end in Ga and In. The insulator has just enough extra anions to take the electrons of the faces' cut bonds. The channel is an unstrained, ordered cell of eight atoms, and not a random alloy. The insulator was melted and quenched between the faces by the learned potential PET-MAD, with every mass set to 25 u, under restraints that keep the channel whole, its back bonds free of anions, the anions apart and the film unpolarised. Then r²SCAN relaxed it for up to about eight steps at one k-point, with the channel's inner planes held, and lined up the two sides by the potentials at their atoms. The insulator's edges are medians over 6 cells of the glass alone, which PET-MAD quenched and r²SCAN relaxed. They are from PBE0 with 1/ε∞ of exact exchange, in one snapshot of PET-MAD's zero-point and 300 K vibrations. The channel's edges are HSE06's at r²SCAN's lattice, with the valence edge raised as spin–orbit coupling raises r²SCAN's. The code is our DFT code, but for the channel's lattice and spin–orbit shift and the glass's ε∞, which are VASP's.", "check_against_measurements": {"summary": "This method failed its check, against internal photoemission from one group on 12 channels and photoemission from seven groups on silicon. Between channels, a change in the insulator's conduction edge over the channel's valence edge was 0.68 eV off (root mean square), where 0.5 was allowed and predicting no change gives 0.70. A change of insulator was 0.69 eV off for electrons, against 0.64, and 0.87 for holes, against 0.92. Without silica, both were about twice as far off as predicting no change. Against internal photoemission, the conduction edges of insulators other than silica lay 0.5 eV too low on silicon, on average, and 0.5 eV too high on germanium. Barriers for holes were 0.7 eV too high on average, and Al₂O₃'s and HfO₂'s on silicon 0.9 to 2.3 eV too high. Nine of the alloy channels weren't compared, SiGe among them. The channel's gap, which the barrier for electrons subtracts, is unchecked, as are the density, the permittivity and the bonds.", "properties": {}}, "caveats": ["The potential feels no long-range field, and it sets where the ions near the interface end up, and so the interface's dipole. Melting eight pairs again in r²SCAN moved their mean barriers by up to 0.7 eV, and the standard errors leave that out.", "A stack has a gap if r²SCAN gives it over 0.3 eV at its one k-point. The others are averaged in, and the mean is unsound if they are the majority.", "By our own rule, a cell is partly crystallised if its cations' strongest Bragg peak is over half a perfect crystal's. Glassy ones have 0.15 to 0.4 of it, and some lie between.", "The hybrid's gaps of these glasses can miss those of real films by about 2 eV either way. Silica's is 9.9 eV against a measured 8.9 (Afanas'ev and Stesmans, 2000)."], "against_photoemission": "This very pair wasn't compared. In the check's HfO₂ on InGaAs₂, the insulator's conduction edge over the channel's valence edge is within 0.1 eV of one group's measured value, and the barrier for holes is 0.55 eV above what follows from that group's gap of the insulator. Nitrogen moves the valence edge, and this design may miss by another amount.", "this_stack": {"electron_barrier_ev": 2.478, "hole_barrier_ev": 1.324, "r2scan_gap_at_one_k_point_ev": 1.273}, "mean_of_all_stacks": {"electron_barrier_ev": 2.188, "hole_barrier_ev": 1.612, "percent_with_a_gap": 100.0}, "partly_crystallised": false, "strongest_bragg_peak_of_the_cations": 0.185, "mean_atom_of_the_channel_faces": {"bonds_to_insulator_anions": 2.0, "bonds_to_insulator_cations": 0.125, "bonds_along_the_face": 0.0, "share_with_under_four_bonds": 0.25}, "largest_force_left_ev_angstrom": 0.273, "quench_ps": 13.8, "structure_from_learned_potential": {"lattice_angstrom": [[11.782, 0.0, 0.0], [0.0, 11.782, 0.0], [0.0, 0.0, 31.837]], "sites_fractional": [["Ga", 0.961, 0.9657, 0.4626], ["In", 0.2952, 0.3093, 0.47], ["Ga", 0.9972, 0.4869, 0.4552], ["In", 0.1966, 0.7163, 0.4717], ["Ga", 0.4915, 0.0406, 0.4673], ["In", 0.7169, 0.2567, 0.4611], ["Ga", 0.4991, 0.5281, 0.4699], ["In", 0.7107, 0.737, 0.4621], ["As", 0.1229, 0.3655, 0.4157], ["As", 0.375, 0.1456, 0.4187], ["As", 0.1014, 0.8635, 0.4189], ["As", 0.3717, 0.6374, 0.4229], ["As", 0.5999, 0.3936, 0.4161], ["As", 0.8796, 0.1322, 0.4214], ["As", 0.594, 0.8815, 0.416], ["As", 0.8743, 0.6249, 0.4194], ["Ga", 0.9986, 0.2431, 0.3711], ["In", 0.2443, 0.9978, 0.3731], ["Ga", 0.9949, 0.7452, 0.3693], ["In", 0.2526, 0.5028, 0.3712], ["Ga", 0.4995, 0.254, 0.3696], ["In", 0.7475, 0.9991, 0.3726], ["Ga", 0.4927, 0.751, 0.3706], ["In", 0.7482, 0.4986, 0.3696], ["As", 0.1151, 0.125, 0.3238], ["As", 0.385, 0.375, 0.3238], ["As", 0.1151, 0.625, 0.3238], ["As", 0.385, 0.875, 0.3238], ["As", 0.6151, 0.125, 0.3238], ["As", 0.885, 0.375, 0.3238], ["As", 0.6151, 0.625, 0.3238], ["As", 0.885, 0.875, 0.3238], ["Ga", 0.0, 0.0, 0.2775], ["In", 0.25, 0.25, 0.2775], ["Ga", 0.0, 0.5, 0.2775], ["In", 0.25, 0.75, 0.2775], ["Ga", 0.5, 0.0, 0.2775], ["In", 0.75, 0.25, 0.2775], ["Ga", 0.5, 0.5, 0.2775], ["In", 0.75, 0.75, 0.2775], ["As", 0.1151, 0.375, 0.2313], ["As", 0.385, 0.125, 0.2313], ["As", 0.1151, 0.875, 0.2313], ["As", 0.385, 0.625, 0.2313], ["As", 0.6151, 0.375, 0.2313], ["As", 0.885, 0.125, 0.2313], ["As", 0.6151, 0.875, 0.2313], ["As", 0.885, 0.625, 0.2313], ["Ga", 0.0, 0.25, 0.185], ["In", 0.25, 0.0, 0.185], ["Ga", 0.0, 0.75, 0.185], ["In", 0.25, 0.5, 0.185], ["Ga", 0.5, 0.25, 0.185], ["In", 0.75, 0.0, 0.185], ["Ga", 0.5, 0.75, 0.185], ["In", 0.75, 0.5, 0.185], ["As", 0.1151, 0.125, 0.1388], ["As", 0.385, 0.375, 0.1388], ["As", 0.1151, 0.625, 0.1388], ["As", 0.385, 0.875, 0.1388], ["As", 0.6151, 0.125, 0.1388], ["As", 0.885, 0.375, 0.1388], ["As", 0.6151, 0.625, 0.1388], ["As", 0.885, 0.875, 0.1388], ["Ga", 0.999, 0.9985, 0.0937], ["In", 0.2499, 0.2542, 0.0929], ["Ga", 0.0036, 0.4931, 0.0912], ["In", 0.2607, 0.7433, 0.0948], ["Ga", 0.5048, 0.9948, 0.0926], ["In", 0.7602, 0.2429, 0.0925], ["Ga", 0.5054, 0.5013, 0.0921], ["In", 0.7586, 0.74, 0.089], ["As", 0.1289, 0.3785, 0.0435], ["As", 0.3965, 0.134, 0.0492], ["As", 0.1354, 0.8852, 0.0543], ["As", 0.404, 0.6359, 0.0463], ["As", 0.6408, 0.3902, 0.0466], ["As", 0.9076, 0.1293, 0.0453], ["As", 0.6206, 0.8718, 0.0432], ["As", 0.9001, 0.6147, 0.0409], ["Ga", 0.0603, 0.2416, 0.9871], ["In", 0.2675, 0.007, 0.0032], ["Ga", 0.0625, 0.7404, 0.0078], ["In", 0.224, 0.5663, 0.0081], ["Ga", 0.5532, 0.23, 0.014], ["In", 0.7367, 0.0345, 0.0096], ["Ga", 0.4799, 0.7847, 0.9936], ["In", 0.8108, 0.4473, 0.9893], ["O", 0.2256, 0.3294, 0.5326], ["O", 0.7267, 0.3148, 0.7859], ["N", 0.2998, 0.3047, 0.7268], ["O", 0.5498, 0.7159, 0.944], ["Hf", 0.4741, 0.2832, 0.6795], ["Al", 0.6444, 0.4965, 0.5479], ["N", 0.072, 0.6489, 0.7284], ["N", 0.0424, 0.7318, 0.8677], ["O", 0.4902, 0.4437, 0.7047], ["N", 0.8855, 0.6331, 0.6515], ["O", 0.9819, 0.8418, 0.6753], ["O", 0.2459, 0.5295, 0.5713], ["Hf", 0.7393, 0.6374, 0.6927], ["Hf", 0.3849, 0.9439, 0.9133], ["O", 0.0795, 0.5274, 0.9024], ["Hf", 0.9806, 0.3712, 0.91], ["Hf", 0.2169, 0.3729, 0.6736], ["N", 0.5595, 0.6995, 0.8562], ["O", 0.8099, 0.2389, 0.7035], ["O", 0.7209, 0.8976, 0.8408], ["O", 0.1117, 0.5594, 0.4883], ["O", 0.6499, 0.5982, 0.637], ["Hf", 0.4598, 0.7476, 0.737], ["N", 0.0535, 0.3598, 0.8473], ["Hf", 0.1587, 0.0608, 0.6307], ["O", 0.7818, 0.9513, 0.5705], ["N", 0.8983, 0.1716, 0.8001], ["N", 0.8701, 0.5187, 0.9293], ["N", 0.3613, 0.3764, 0.6353], ["Hf", 0.7115, 0.9873, 0.5149], ["O", 0.2258, 0.1856, 0.8386], ["O", 0.1933, 0.9392, 0.8827], ["O", 0.398, 0.0137, 0.513], ["O", 0.1425, 0.673, 0.6402], ["O", 0.3763, 0.6896, 0.6393], ["Hf", 0.9839, 0.2578, 0.7017], ["Al", 0.6004, 0.2124, 0.5395], ["N", 0.008, 0.023, 0.6033], ["O", 0.957, 0.5366, 0.8051], ["O", 0.4082, 0.0315, 0.8508], ["O", 0.9781, 0.9776, 0.8292], ["O", 0.7729, 0.4412, 0.6705], ["Hf", 0.3401, 0.8767, 0.6525], ["Hf", 0.2434, 0.4612, 0.915], ["Hf", 0.2138, 0.7696, 0.8561], ["N", 0.1471, 0.3308, 0.9425], ["O", 0.5972, 0.8684, 0.5108], ["Al", 0.4713, 0.3551, 0.8608], ["Al", 0.9735, 0.7663, 0.7242], ["O", 0.6027, 0.286, 0.6421], ["O", 0.1428, 0.1119, 0.7699], ["O", 0.2422, 0.8659, 0.8025], ["O", 0.7401, 0.1024, 0.882], ["Hf", 0.4174, 0.065, 0.5699], ["O", 0.6732, 0.6632, 0.7707], ["N", 0.7967, 0.9837, 0.749], ["O", 0.4084, 0.4277, 0.5009], ["N", 0.5579, 0.9455, 0.904], ["N", 0.3763, 0.8897, 0.9742], ["Hf", 0.908, 0.4684, 0.6344], ["Hf", 0.872, 0.3608, 0.8117], ["N", 0.0409, 0.1493, 0.9007], ["O", 0.2997, 0.091, 0.9334], ["Hf", 0.7336, 0.4732, 0.8906], ["O", 0.5136, 0.4946, 0.5818], ["Hf", 0.8476, 0.3513, 0.5497], ["O", 0.8208, 0.8999, 0.4793], ["O", 0.8185, 0.7478, 0.9009], ["O", 0.847, 0.2798, 0.6169], ["Hf", 0.0637, 0.8868, 0.5636], ["Al", 0.0029, 0.7306, 0.6384], ["O", 0.4571, 0.2396, 0.5567], ["Hf", 0.251, 0.1267, 0.7158], ["O", 0.1021, 0.0807, 0.9802], ["N", 0.0336, 0.806, 0.9558], ["O", 0.0058, 0.4174, 0.5833], ["O", 0.4669, 0.4033, 0.8069], ["N", 0.7894, 0.5189, 0.5744], ["O", 0.8225, 0.7735, 0.7265], ["O", 0.462, 0.8953, 0.6995], ["O", 0.9718, 0.0818, 0.707], ["N", 0.0341, 0.4261, 0.6778], ["O", 0.5516, 0.8664, 0.7685], ["O", 0.5515, 0.6604, 0.6987], ["Hf", 0.2682, 0.7084, 0.5817], ["N", 0.7522, 0.0463, 0.646], ["Hf", 0.6473, 0.8033, 0.8924], ["Al", 0.5456, 0.7425, 0.5357], ["Al", 0.169, 0.7693, 0.7626], ["O", 0.2792, 0.1241, 0.5957], ["O", 0.0456, 0.8628, 0.7582], ["Al", 0.8182, 0.6033, 0.7893], ["O", 0.2806, 0.7542, 0.721], ["O", 0.6072, 0.076, 0.7915], ["O", 0.6368, 0.7676, 0.5791], ["N", 0.0033, 0.3508, 0.7569], ["N", 0.6434, 0.1546, 0.9758], ["Hf", 0.9705, 0.0306, 0.7666], ["Hf", 0.7354, 0.171, 0.7574], ["O", 0.9207, 0.3057, 0.9683], ["O", 0.9121, 0.9622, 0.903], ["N", 0.231, 0.9824, 0.6816], ["N", 0.5423, 0.4859, 0.8804], ["Hf", 0.3765, 0.3916, 0.5692], ["O", 0.9507, 0.7691, 0.5878], ["Hf", 0.2686, 0.0315, 0.8161], ["N", 0.6042, 0.6137, 0.5061], ["O", 0.2742, 0.5895, 0.8716], ["Al", 0.1942, 0.6468, 0.6918], ["O", 0.2199, 0.4419, 0.7959], ["O", 0.4041, 0.731, 0.5489], ["Hf", 0.1166, 0.4548, 0.539], ["O", 0.5512, 0.2257, 0.8773], ["O", 0.4114, 0.1232, 0.6889], ["Hf", 0.366, 0.4508, 0.7553], ["N", 0.143, 0.2088, 0.672], ["O", 0.8487, 0.5529, 0.737], ["Hf", 0.8328, 0.9346, 0.6843], ["Hf", 0.6499, 0.9277, 0.6142], ["Hf", 0.9066, 0.1145, 0.8627], ["O", 0.9567, 0.4008, 0.5037], ["N", 0.679, 0.3471, 0.5288], ["Hf", 0.5861, 0.0543, 0.8539], ["Al", 0.9947, 0.5051, 0.7297], ["Hf", 0.776, 0.6855, 0.6004], ["O", 0.3445, 0.5454, 0.9517], ["N", 0.619, 0.1248, 0.4896], ["Hf", 0.575, 0.5622, 0.816], ["N", 0.2196, 0.8788, 0.6018], ["O", 0.1841, 0.6696, 0.804], ["O", 0.0359, 0.9675, 0.5121], ["N", 0.8255, 0.3191, 0.8787], ["O", 0.5902, 0.183, 0.722], ["Hf", 0.6834, 0.2304, 0.9199], ["O", 0.4355, 0.6103, 0.7753], ["N", 0.7302, 0.8132, 0.654], ["Hf", 0.1337, 0.2936, 0.7963], ["O", 0.4681, 0.946, 0.6158], ["O", 0.3641, 0.0609, 0.766], ["O", 0.3544, 0.7824, 0.892], ["Hf", 0.5069, 0.0346, 0.7353], ["O", 0.6007, 0.0797, 0.5703], ["Hf", 0.49, 0.5547, 0.6485], ["Hf", 0.8562, 0.0962, 0.5971], ["Hf", 0.0652, 0.9773, 0.9275], ["Hf", 0.9692, 0.671, 0.9214], ["Hf", 0.907, 0.8373, 0.8537], ["Hf", 0.7202, 0.8415, 0.7782], ["Hf", 0.2087, 0.2039, 0.9018], ["Al", 0.7408, 0.2979, 0.6586], ["O", 0.8304, 0.1746, 0.5411], ["O", 0.3356, 0.3391, 0.8872], ["O", 0.2696, 0.5234, 0.7043], ["N", 0.746, 0.5108, 0.8282], ["O", 0.6772, 0.385, 0.944], ["O", 0.1581, 0.7504, 0.5349], ["Hf", 0.4498, 0.6295, 0.9015], ["O", 0.8526, 0.7458, 0.8055], ["Hf", 0.1045, 0.5387, 0.8338]]}, "structure_after_r2scan": {"lattice_angstrom": [[11.782, 0.0, 0.0], [0.0, 11.782, 0.0], [0.0, 0.0, 31.837]], "sites_fractional": [["Ga", 0.9615, 0.9638, 0.4603], ["In", 0.2909, 0.301, 0.4673], ["Ga", 0.9925, 0.4805, 0.453], ["In", 0.1945, 0.7069, 0.4704], ["Ga", 0.4907, 0.0277, 0.4629], ["In", 0.7145, 0.2505, 0.4592], ["Ga", 0.4957, 0.5205, 0.4669], ["In", 0.7052, 0.7377, 0.4621], ["As", 0.1204, 0.3608, 0.4135], ["As", 0.3734, 0.1418, 0.4165], ["As", 0.1029, 0.8592, 0.4178], ["As", 0.37, 0.6361, 0.4213], ["As", 0.599, 0.3889, 0.414], ["As", 0.8813, 0.1333, 0.4201], ["As", 0.5932, 0.8777, 0.413], ["As", 0.8733, 0.627, 0.4201], ["Ga", 0.9971, 0.2426, 0.3697], ["In", 0.243, 0.9955, 0.3734], ["Ga", 0.9937, 0.7436, 0.3694], ["In", 0.2506, 0.501, 0.3713], ["Ga", 0.4982, 0.2518, 0.3691], ["In", 0.7485, 0.9995, 0.373], ["Ga", 0.4904, 0.7472, 0.3695], ["In", 0.7486, 0.4991, 0.3704], ["As", 0.1151, 0.125, 0.3238], ["As", 0.385, 0.375, 0.3238], ["As", 0.1151, 0.625, 0.3238], ["As", 0.385, 0.875, 0.3238], ["As", 0.6151, 0.125, 0.3238], ["As", 0.885, 0.375, 0.3238], ["As", 0.6151, 0.625, 0.3238], ["As", 0.885, 0.875, 0.3238], ["Ga", 0.0, 0.0, 0.2775], ["In", 0.25, 0.25, 0.2775], ["Ga", 0.0, 0.5, 0.2775], ["In", 0.25, 0.75, 0.2775], ["Ga", 0.5, 0.0, 0.2775], ["In", 0.75, 0.25, 0.2775], ["Ga", 0.5, 0.5, 0.2775], ["In", 0.75, 0.75, 0.2775], ["As", 0.1151, 0.375, 0.2313], ["As", 0.385, 0.125, 0.2313], ["As", 0.1151, 0.875, 0.2313], ["As", 0.385, 0.625, 0.2313], ["As", 0.6151, 0.375, 0.2313], ["As", 0.885, 0.125, 0.2313], ["As", 0.6151, 0.875, 0.2313], ["As", 0.885, 0.625, 0.2313], ["Ga", 0.0, 0.25, 0.185], ["In", 0.25, 0.0, 0.185], ["Ga", 0.0, 0.75, 0.185], ["In", 0.25, 0.5, 0.185], ["Ga", 0.5, 0.25, 0.185], ["In", 0.75, 0.0, 0.185], ["Ga", 0.5, 0.75, 0.185], ["In", 0.75, 0.5, 0.185], ["As", 0.1151, 0.125, 0.1388], ["As", 0.385, 0.375, 0.1388], ["As", 0.1151, 0.625, 0.1388], ["As", 0.385, 0.875, 0.1388], ["As", 0.6151, 0.125, 0.1388], ["As", 0.885, 0.375, 0.1388], ["As", 0.6151, 0.625, 0.1388], ["As", 0.885, 0.875, 0.1388], ["Ga", 0.9984, 0.0002, 0.0942], ["In", 0.251, 0.2514, 0.0927], ["Ga", 0.0014, 0.4984, 0.0916], ["In", 0.2548, 0.7469, 0.0941], ["Ga", 0.5033, 0.9953, 0.0918], ["In", 0.7584, 0.2436, 0.0919], ["Ga", 0.5071, 0.4991, 0.0928], ["In", 0.7565, 0.7414, 0.0892], ["As", 0.1162, 0.3696, 0.0422], ["As", 0.3928, 0.1302, 0.0465], ["As", 0.1315, 0.8887, 0.0522], ["As", 0.4093, 0.6438, 0.047], ["As", 0.6366, 0.3857, 0.044], ["As", 0.9058, 0.1281, 0.0447], ["As", 0.6159, 0.8682, 0.0418], ["As", 0.8914, 0.6115, 0.0395], ["Ga", 0.0504, 0.2283, 0.983], ["In", 0.2656, 0.0042, 0.9983], ["Ga", 0.0175, 0.7643, 0.0104], ["In", 0.2674, 0.5118, 0.0135], ["Ga", 0.5519, 0.2232, 0.0108], ["In", 0.7362, 0.0295, 0.0083], ["Ga", 0.4785, 0.7839, 0.9889], ["In", 0.7984, 0.4339, 0.9848], ["O", 0.2188, 0.3189, 0.5284], ["O", 0.7246, 0.3058, 0.7789], ["N", 0.2967, 0.2919, 0.7229], ["O", 0.5435, 0.7069, 0.9407], ["Hf", 0.4722, 0.2694, 0.6774], ["Al", 0.6383, 0.4853, 0.544], ["N", 0.0669, 0.6354, 0.7257], ["N", 0.0344, 0.7123, 0.8647], ["O", 0.4865, 0.4311, 0.7017], ["N", 0.8771, 0.6177, 0.6475], ["O", 0.9765, 0.8246, 0.6718], ["O", 0.2414, 0.5173, 0.5672], ["Hf", 0.7311, 0.627, 0.6895], ["Hf", 0.3768, 0.9314, 0.9085], ["O", 0.0708, 0.515, 0.9023], ["Hf", 0.972, 0.3602, 0.9074], ["Hf", 0.2129, 0.3601, 0.6704], ["N", 0.5513, 0.6878, 0.8532], ["O", 0.8066, 0.2193, 0.699], ["O", 0.7173, 0.8805, 0.8375], ["O", 0.1105, 0.5483, 0.4847], ["O", 0.645, 0.5818, 0.6338], ["Hf", 0.4538, 0.736, 0.7335], ["N", 0.0511, 0.351, 0.8457], ["Hf", 0.1519, 0.0523, 0.6265], ["O", 0.774, 0.935, 0.5681], ["N", 0.8917, 0.1576, 0.7972], ["N", 0.8601, 0.5059, 0.9262], ["N", 0.3577, 0.3657, 0.6317], ["Hf", 0.7131, 0.9885, 0.513], ["O", 0.2204, 0.1737, 0.835], ["O", 0.1855, 0.9228, 0.8802], ["O", 0.3971, 0.9984, 0.5082], ["O", 0.1366, 0.6579, 0.637], ["O", 0.3726, 0.675, 0.6334], ["Hf", 0.9794, 0.2439, 0.6995], ["Al", 0.5917, 0.2019, 0.535], ["N", 0.0002, 0.0098, 0.5996], ["O", 0.9503, 0.5214, 0.8006], ["O", 0.3989, 0.0223, 0.8473], ["O", 0.9689, 0.9606, 0.8258], ["O", 0.7689, 0.4209, 0.6662], ["Hf", 0.3332, 0.865, 0.6485], ["Hf", 0.2332, 0.4486, 0.9128], ["Hf", 0.2061, 0.7561, 0.8534], ["N", 0.1385, 0.3159, 0.94], ["O", 0.606, 0.8547, 0.5066], ["Al", 0.4619, 0.3443, 0.858], ["Al", 0.9671, 0.7518, 0.7214], ["O", 0.5964, 0.271, 0.638], ["O", 0.1372, 0.098, 0.7668], ["O", 0.2341, 0.8528, 0.7995], ["O", 0.7302, 0.0906, 0.8776], ["Hf", 0.4112, 0.0526, 0.5652], ["O", 0.6664, 0.6507, 0.7672], ["N", 0.7922, 0.9717, 0.7455], ["O", 0.4021, 0.4201, 0.4959], ["N", 0.5491, 0.9332, 0.899], ["N", 0.3674, 0.8798, 0.9699], ["Hf", 0.9039, 0.4531, 0.6324], ["Hf", 0.8639, 0.3462, 0.8082], ["N", 0.0363, 0.1323, 0.8954], ["O", 0.2897, 0.0783, 0.9295], ["Hf", 0.7237, 0.4616, 0.887], ["O", 0.5078, 0.4823, 0.5772], ["Hf", 0.8409, 0.3407, 0.547], ["O", 0.818, 0.9051, 0.4735], ["O", 0.8121, 0.7341, 0.8984], ["O", 0.8378, 0.2634, 0.6109], ["Hf", 0.0577, 0.872, 0.5613], ["Al", 0.9964, 0.714, 0.6352], ["O", 0.4484, 0.2282, 0.5509], ["Hf", 0.2459, 0.1141, 0.7125], ["O", 0.0941, 0.0701, 0.9765], ["N", 0.0266, 0.7895, 0.9543], ["O", 0.9985, 0.4034, 0.5797], ["O", 0.4597, 0.3901, 0.8038], ["N", 0.7835, 0.506, 0.5693], ["O", 0.8162, 0.7624, 0.7229], ["O", 0.4578, 0.8824, 0.6948], ["O", 0.97, 0.0664, 0.704], ["N", 0.0281, 0.412, 0.6759], ["O", 0.5476, 0.8551, 0.764], ["O", 0.5431, 0.6493, 0.6948], ["Hf", 0.2658, 0.6958, 0.5778], ["N", 0.7453, 0.0313, 0.6427], ["Hf", 0.6412, 0.7923, 0.8888], ["Al", 0.5405, 0.7336, 0.5322], ["Al", 0.1626, 0.7545, 0.7598], ["O", 0.2697, 0.1116, 0.5892], ["O", 0.0404, 0.8497, 0.7545], ["Al", 0.8105, 0.59, 0.7856], ["O", 0.2744, 0.7417, 0.7174], ["O", 0.6005, 0.0649, 0.788], ["O", 0.6279, 0.7523, 0.5765], ["N", 0.9978, 0.3364, 0.7547], ["N", 0.6409, 0.1449, 0.9731], ["Hf", 0.9664, 0.0158, 0.7636], ["Hf", 0.7302, 0.1561, 0.754], ["O", 0.9102, 0.2918, 0.9647], ["O", 0.9068, 0.9477, 0.9003], ["N", 0.2271, 0.9737, 0.6763], ["N", 0.5328, 0.4755, 0.8766], ["Hf", 0.3708, 0.3804, 0.5663], ["O", 0.9441, 0.7534, 0.5845], ["Hf", 0.2606, 0.0187, 0.8115], ["N", 0.6002, 0.6046, 0.5023], ["O", 0.266, 0.5777, 0.8707], ["Al", 0.1874, 0.6331, 0.6888], ["O", 0.2114, 0.4319, 0.7918], ["O", 0.396, 0.7216, 0.5415], ["Hf", 0.1112, 0.4439, 0.5361], ["O", 0.5432, 0.2161, 0.8741], ["O", 0.4069, 0.1105, 0.6858], ["Hf", 0.3589, 0.439, 0.7522], ["N", 0.1375, 0.1972, 0.6681], ["O", 0.8424, 0.5417, 0.7332], ["Hf", 0.8296, 0.9222, 0.681], ["Hf", 0.6425, 0.9114, 0.6121], ["Hf", 0.8972, 0.0977, 0.8591], ["O", 0.9497, 0.3914, 0.4999], ["N", 0.6732, 0.3361, 0.524], ["Hf", 0.5752, 0.0461, 0.8502], ["Al", 0.9888, 0.4915, 0.7284], ["Hf", 0.7697, 0.6703, 0.5969], ["O", 0.3348, 0.5265, 0.9516], ["N", 0.6132, 0.1174, 0.4841], ["Hf", 0.5668, 0.55, 0.8128], ["N", 0.2143, 0.8654, 0.5974], ["O", 0.1783, 0.6558, 0.8014], ["O", 0.0365, 0.9542, 0.5093], ["N", 0.8173, 0.3075, 0.8753], ["O", 0.5866, 0.1688, 0.718], ["Hf", 0.6774, 0.2182, 0.9163], ["O", 0.4305, 0.5978, 0.7712], ["N", 0.7248, 0.7986, 0.6508], ["Hf", 0.1292, 0.283, 0.7942], ["O", 0.4602, 0.9343, 0.6108], ["O", 0.3573, 0.0439, 0.7619], ["O", 0.3496, 0.7706, 0.8876], ["Hf", 0.5016, 0.0206, 0.7314], ["O", 0.5939, 0.0681, 0.5644], ["Hf", 0.4844, 0.5404, 0.6453], ["Hf", 0.8483, 0.0809, 0.5936], ["Hf", 0.0593, 0.9689, 0.9239], ["Hf", 0.9605, 0.6558, 0.9193], ["Hf", 0.8989, 0.8207, 0.8508], ["Hf", 0.716, 0.8292, 0.7747], ["Hf", 0.2022, 0.1922, 0.8978], ["Al", 0.7355, 0.2788, 0.6546], ["O", 0.8154, 0.1506, 0.5352], ["O", 0.3257, 0.3291, 0.8838], ["O", 0.2659, 0.5112, 0.7005], ["N", 0.7377, 0.4988, 0.8249], ["O", 0.6643, 0.3724, 0.9398], ["O", 0.1486, 0.734, 0.5324], ["Hf", 0.4434, 0.6196, 0.8984], ["O", 0.8493, 0.7313, 0.8014], ["Hf", 0.0945, 0.5285, 0.8316]]}, "definitions": "The barrier for holes is the channel's valence edge less the insulator's, and that for electrons is the insulator's conduction edge less the channel's. By our own rule, the glass's valence edge passes over one filled level for every 20 anions, which in oxides usually puts it 0.2 to 0.7 eV under the highest, and with nitrogen can put it further. Its conduction edge passes over up to as many empty levels that are spread over fewer than ten atoms.", "run_times": ["r²SCAN and HSE06 on the channel's crystal in our DFT code (8 atoms): 279 s on 16 vCPUs (AMD EPYC).", "melt, quench and vibrations of the glass with PET-MAD, 6 runs (106 atoms): 945 to 2,847 s each on 4 vCPUs (AMD EPYC, Intel Xeon).", "r²SCAN relaxation of the glass in our DFT code, 6 runs (106 atoms): 215 to 670 s each on 16 vCPUs (AMD EPYC, Intel Xeon).", "levels of the glass in our DFT code, once with HSE06 and twice with dielectric-dependent PBE0, 6 runs (106 atoms): 436 to 1,176 s each on 16 vCPUs (AMD EPYC, Intel Xeon).", "melt and quench of the insulator on the channel with PET-MAD, 10 runs (247 atoms): 934 to 1,339 s each on 16 vCPUs (AMD EPYC).", "r²SCAN relaxation of the stack in our DFT code, 10 runs (247 atoms): 540 to 1,476 s each on 16 vCPUs (Intel Xeon)."]}